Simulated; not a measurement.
{"material": "amorphous Zn₆₄Sn₃₁Ga₅ oxide", "nominal_atomic_percent": {"Ga": 2.14, "O": 57.17, "Sn": 13.28, "Zn": 27.41}, "how_its_cells_were_made": "The learned potential PET-MAD-S 1.6 cooled 6 melts of about 98 atoms (starting temperature 3200 to 3600 K) at 69 to 220 K/ps, with its pressure corrected to DFT's, to 45% of their starting temperature, and then to 300 K in a few ps. VASP, in r²SCAN+rVV10 without spin, then relaxed each glass's atoms and volume at 0 K. Springs kept the hot anions from pairing. So fast a quench leaves more disorder than a real glass has, and the composition may really crystallise or unmix.", "cell": "Number 2 of 6. One cell's values scatter about the glass's.", "atoms_in_the_cell": {"Ga": 2, "O": 56, "Sn": 13, "Zn": 27}, "structure": {"method": "A learned potential's quench, last relaxed in r²SCAN+rVV10 by our DFT code.", "cubic_cell_side_angstrom": 10.535, "positions_angstrom": {"Ga": [[0.96, 9.46, 8.76], [1.86, 5.18, 7.52]], "O": [[0.22, 1.07, 5.99], [3.43, 9.52, 2.07], [3.0, 1.33, 4.93], [0.68, 3.66, 4.09], [0.9, 9.31, 3.94], [6.86, 2.91, 1.1], [10.14, 2.47, 0.97], [3.93, 4.01, 4.24], [10.22, 8.19, 9.24], [6.51, 2.22, 4.81], [6.83, 0.12, 1.85], [2.48, 8.23, 8.91], [8.89, 3.48, 9.19], [9.78, 9.64, 1.76], [6.95, 7.93, 2.67], [5.94, 7.58, 5.52], [0.45, 5.29, 8.89], [4.49, 1.98, 2.07], [7.06, 0.69, 9.63], [8.92, 1.58, 3.52], [1.59, 10.23, 10.37], [2.35, 0.3, 7.71], [5.33, 7.64, 8.36], [1.09, 6.46, 3.57], [9.12, 4.07, 5.8], [5.39, 10.4, 7.29], [4.68, 10.17, 10.02], [1.66, 2.64, 9.51], [5.12, 10.2, 3.96], [4.77, 2.51, 7.12], [3.08, 8.73, 5.84], [9.62, 6.84, 1.48], [8.89, 6.86, 4.26], [8.23, 1.43, 7.09], [7.24, 5.64, 0.76], [10.22, 0.57, 8.62], [1.58, 1.28, 2.48], [6.29, 5.26, 8.88], [6.09, 5.03, 6.24], [7.01, 8.25, 10.29], [1.88, 4.46, 1.1], [1.72, 7.51, 1.04], [6.31, 5.12, 3.5], [3.37, 6.02, 6.31], [0.27, 9.1, 6.85], [3.33, 4.94, 8.71], [4.4, 7.53, 0.8], [4.57, 2.34, 9.83], [8.88, 4.46, 3.11], [1.58, 3.47, 6.8], [8.39, 9.93, 4.86], [7.75, 8.9, 7.48], [0.72, 6.13, 6.28], [8.61, 6.27, 7.33], [3.86, 6.92, 3.47], [4.53, 4.91, 0.83]], "Sn": [[10.23, 5.37, 4.61], [5.76, 6.57, 10.35], [3.22, 3.73, 10.31], [1.1, 1.8, 7.77], [3.08, 8.95, 0.17], [6.77, 6.75, 7.22], [9.16, 10.25, 6.72], [7.96, 6.15, 2.52], [5.74, 1.22, 0.6], [3.38, 0.64, 3.09], [4.81, 5.77, 4.8], [6.34, 9.49, 8.85], [0.38, 8.04, 2.47]], "Zn": [[4.65, 2.41, 5.16], [1.03, 3.13, 2.26], [2.23, 7.27, 4.92], [9.82, 2.43, 4.98], [7.35, 4.08, 10.15], [10.17, 7.34, 7.51], [7.92, 9.13, 1.26], [8.57, 2.77, 2.06], [7.03, 0.66, 3.72], [8.61, 1.6, 9.06], [5.01, 8.47, 2.73], [2.28, 3.23, 4.98], [3.0, 6.1, 1.82], [7.55, 8.27, 4.55], [4.93, 4.28, 7.76], [9.97, 0.01, 3.57], [4.87, 9.43, 5.68], [4.05, 1.01, 8.35], [3.52, 7.68, 7.45], [9.32, 4.55, 7.68], [0.15, 3.77, 10.17], [6.42, 1.53, 6.77], [7.37, 3.96, 4.84], [1.72, 10.13, 5.73], [0.23, 6.75, 10.32], [0.43, 0.67, 0.97], [5.36, 3.82, 2.29]]}}, "density": {"method": "The volume that VASP's r²SCAN+rVV10 gave after the learned potential's quench.", "known_error": "It was 4% from the measured density (root mean square) in 45 oxide glasses and dense films.", "g_per_cm3": 6.17}, "thermal_conductivity": {"method": "Calculated by the harmonic theory of Allen and Feldman, in r²SCAN+rVV10 without spin, by our plane-wave PAW DFT code. That relaxed the cell's atoms again at its volume, to 0.003 eV/Å, and found its force constants by perturbation theory, at 500 eV and Γ. They were interpolated to 4×4×4 wavevectors, with the long-ranged forces of the Born charges. A mode's diffusivity sums its couplings to the others by the heat flux, and we gave that sum's delta function a Gaussian's standard deviation of 1 meV, which is four spacings of the lower half of the modes. The modes have Bose–Einstein statistics, and the structure is frozen at every temperature. Anharmonicity, the long free paths of sound waves, any electrons' heat and a film's interfaces are left out.", "known_error": "It usually reads low, and it failed its check on films. For about 55 bulk oxide glasses at room temperature, it gave a median 0.8 of the measured value, and 0.65 to 1.1 for eight in ten. About a quarter of those were measured as diffusivities, which we multiplied by our own heat capacities. For 19 oxide and nitride films the median was 0.8 too, but that range was 0.5 to 1.6, and it predicted the changes between one laboratory's films no better than assuming none. In–Zn and In–Ga–Zn oxides read 0.45 to 0.75, and no oxide of Hf or Zr could be checked. Other temperatures are nearly unchecked, and the cold values can be much lower still, as Si₃N₄'s was at 100 K.", "cautions": ["Some of these results are doubtful; see the notes after them."], "at_300_k_w_per_m_k": 0.838, "along_x_y_and_z_at_300_k_w_per_m_k": [0.824, 0.864, 0.825], "by_temperature_w_per_m_k": {"100 K": 0.481, "150 K": 0.627, "200 K": 0.725, "250 K": 0.792, "300 K": 0.838, "400 K": 0.892, "500 K": 0.922, "600 K": 0.939}, "notes_on_the_results": {"cautions": ["In this cell, the Bragg reflections are near or over our limit for a glass, so there may be some crystalline order."]}}, "dielectric_response": {"method": "Perturbation theory in r²SCAN+rVV10 by our DFT code, on a shifted 2×2×2 mesh, with the ions' part from the harmonic modes at Γ. One soft mode can dominate that part in a cell.", "known_error": "These weren't themselves checked against measurements. In 356 oxide cells both constants were a median 2% above those of a method in VASP, whose static constant erred by about 25% against measured oxides. That one was 1.6 to 1.8 times too high for five of nine films with much La or Zr, and only 0.4 to 0.6 of the four highest measured constants, those of Nb₂O₅, SrTa₂O₆, LaLuO₃ and a bismuth borate.", "electronic_dielectric_constant": 4.27, "static_dielectric_constant": 15.4, "mean_born_charges_e": {"Ga": 3.13, "O": -2.07, "Sn": 3.94, "Zn": 2.18}}, "notes_on_the_results": {"remarks": ["1 of the 6 melts showed Bragg peaks at first, and ended amorphous only when cooled again, faster."]}, "run_times": ["r²SCAN+rVV10 relaxation, perturbation theory with a field and Allen–Feldman sums in our DFT code (98 atoms): 562 s on 16 vCPUs (AMD EPYC)."]}